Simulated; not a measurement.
{"formula": "ThOS", "space_group": "P4/nmm", "property": "relaxed structure and ground state", "method": {"name": "vdW-DF3-opt2", "program": "VASP 6.6.1", "in_general": "The crystal is relaxed with density functional theory in VASP, a plane-wave PAW code, using vdW-DF3-opt2, a nonlocal van der Waals functional, with spin. DFT starts from a learned potential's guess (PET-MAD or PET-OMat) where that lies near the starting structure, and from the starting structure too where the guess goes far. A few collinear magnetic orders are tried wherever a moment survives, and the relaxation keeps the starting symmetry unless such an order lowers it. All this is at 0 K, for perfectly ordered crystals, without zero-point energy, spin–orbit coupling or a Hubbard U. VASP gives the energies, forces and stresses, and our own optimiser moves the atoms and the cell, with the stress corrected for the finite cutoff."}, "notes": ["Thorium has no stable isotope, so this crystal is radioactive."], "structure": {"origin_choice": 2, "cell": {"a": 3.96, "c": 6.751}, "sites": [["Th", "2c", 0.25, 0.25, 0.2003], ["O", "2a", 0.75, 0.25, 0], ["S", "2c", 0.25, 0.25, 0.6385]], "relaxed_in": "vdW-DF3-opt2", "starting_structure": "a measured one from the Crystallography Open Database", "before_relaxation": {"space_group": "P4/nmm", "origin_choice": 2, "cell": {"a": 3.958, "c": 6.747}, "sites": [["Th", "2c", 0.25, 0.25, 0.2008], ["O", "2a", 0.75, 0.25, 0], ["S", "2c", 0.25, 0.25, 0.6383]]}}, "values": {"volume_Å3_per_atom": 17.65, "density_g_per_cm3": 8.79, "formation_energy_eV_per_atom": -3.243, "band_gap_eV": 1.07, "least_direct_gap_eV": 1.07, "magnetic_order": "none"}, "measured": ["Measured at 100 K: a = 3.958 Å and c = 6.747 Å (Koscielski et al., Inorganic Chemistry, 2012; COD 4329799). The relaxed volume is 0.2% larger. In the measured cell, the relaxed fractional coordinates put every atom within 0.01 Å of its measured place."], "notes_on_the_results": {"notes": ["Relaxed ThOS: space group P4/nmm, 6 atoms in the primitive cell, 17.65 Å³ per atom, 8.79 g/cm³", "Neighbours: Th has 4 O at 2.40 Å and 5 S (1 at 2.96 and 4 at 3.00 Å) [1 more S at 3.79 Å]. O has 4 Th at 2.40 Å. S has 5 Th (1 at 2.96 and 4 at 3.00 Å). The shortest Th–Th distance is 3.89 Å.", "Formation energy: −3.243 eV per atom, from fcc Th (space group Fm-3m), O₂ molecules and orthorhombic S₈ (space group Fddd).", "Magnetism: no moments survive from a start with parallel spins.", "Band gap (vdW-DF3-opt2): 1.07 eV, direct, at Γ."]}, "run_times": {"this_calculation": ["VASP, vdW-DF3-opt2 single point, 2 runs (6 atoms): 29 s (75 k-points, spin-polarised, light settings) and 53 s (192 k-points) on 16 vCPUs.", "The learned potential PET-OMat, finite-difference Hessian to precondition DFT's relaxation (6 atoms): 8 s on 4 vCPUs (Intel Xeon).", "VASP, vdW-DF3-opt2 relaxation (6 atoms, 75 k-points, 4 steps): 80 s on 16 vCPUs (Intel Xeon).", "VASP, vdW-DF3-opt2 single point with band energies (6 atoms, 96 k-points, bands at 81 k-points): 33 s on 16 vCPUs (AMD EPYC).", "Together these used 53 vCPU-minutes."]}}